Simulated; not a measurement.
{"formula": "C12H11BrN2O2", "space_group": "P-1", "property": "band gap", "method": {"name": "HSE06, without phonons or spin–orbit coupling, but for the values that name the coupling", "program": "dft", "known_error": ""}, "notes": ["Coordinates of k are in the reciprocal axes of the conventional cell."], "structure": {"cell": {"a": 7.332, "b": 7.117, "c": 11.886, "alpha": 81.78, "beta": 88.15, "gamma": 68.72}, "sites": [["C", "2i", 0.0184, 0.2375, 0.0274], ["C", "2i", 0.0579, 0.1272, 0.1354], ["C", "2i", 0.0898, 0.9178, 0.803], ["C", "2i", 0.1035, 0.1764, 0.5106], ["C", "2i", 0.1008, 0.6937, 0.5132], ["C", "2i", 0.162, 0.0502, 0.6133], ["C", "2i", 0.1694, 0.6984, 0.0188], ["C", "2i", 0.2447, 0.1656, 0.4264], ["C", "2i", 0.2787, 0.851, 0.8495], ["C", "2i", 0.318, 0.7414, 0.958], ["C", "2i", 0.3325, 0.3463, 0.7642], ["C", "2i", 0.3329, 0.4572, 0.6465], ["H", "2i", 0.1045, 0.8786, 0.323], ["H", "2i", 0.1325, 0.2736, 0.9797], ["H", "2i", 0.2029, 0.0791, 0.1735], ["H", "2i", 0.2325, 0.2637, 0.7678], ["H", "2i", 0.2869, 0.4526, 0.8264], ["H", "2i", 0.3159, 0.9568, 0.6278], ["H", "2i", 0.3958, 0.8827, 0.8025], ["H", "2i", 0.3877, 0.3543, 0.5832], ["H", "2i", 0.4213, 0.553, 0.6419], ["H", "2i", 0.4639, 0.6905, 0.9949], ["H", "2i", 0.48, 0.238, 0.7871], ["O", "2i", 0.1308, 0.5863, 0.6171], ["O", "2i", 0.2323, 0.6857, 0.4456], ["N", "2i", 0.0394, 0.0342, 0.6954], ["N", "2i", 0.362, 0.1518, 0.3568], ["Br", "2i", 0.2232, 0.5483, 0.167]], "relaxed_in": "r²SCAN+rVV10", "starting_structure": "a measured one from the Crystallography Open Database"}, "values": {"band_gap_eV": 3.4, "gap_type": "direct", "valence_top_at": "zone-boundary point k = (0, 0.5, 0)", "conduction_bottom_at": "zone-boundary point k = (0, 0.5, 0)", "least_direct_gap_eV": 3.4, "band_gap_with_spin_orbit_eV": 3.4}, "ground_state": {"method": "r²SCAN+rVV10", "program": "dft", "energy_above_hull_meV_per_atom": 272, "band_gap_eV": 2.69, "magnetic_order": "none"}, "notes_on_the_results": {"notes": ["The valence bands are as high at a point near k = (−0.3, 0.4, 0.04), to within 0.01 eV.", "Spin–orbit coupling doesn't change the gap in r²SCAN on this structure, and so is taken not to change HSE06's.", "The remaining notes are on the crystal's structure and ground state.", "Its volume ends 8% smaller than in the measured structure from which it began. The calculation leaves out thermal and zero-point expansion."]}, "run_times": {"this_property": ["HSE06 single point with band energies (56 atoms, 18 k-points, bands at 7 k-points): 35 s on 32 vCPUs (Intel Xeon).", "r²SCAN single point, 2 runs (56 atoms): 10 s (18 k-points) and 39 s (80 k-points) on 16 vCPUs (Intel Xeon).", "r²SCAN single point with band energies, 2 runs (56 atoms, 18 k-points): 11 s (bands at 31 k-points) and 15 s (bands at 90 k-points) on 16 vCPUs (AMD EPYC).", "r²SCAN+SOC single point with band energies (56 atoms, 18 k-points, with a search for the band edges over many further k-points): 20 s on 16 vCPUs (AMD EPYC).", "Together these used 44 vCPU-minutes.", "Of these, the runs added for a study of the band edges with spin–orbit coupling (methods run: r²SCAN, r²SCAN+SOC) used 25 vCPU-minutes.", "A calculation may also rest on runs that weren't added for it."]}}